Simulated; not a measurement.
{"formula": "Ba2Al2As3", "space_group": "C2/m", "property": "band gap", "method": {"name": "HSE06, without phonons or spin–orbit coupling", "program": "dft", "known_error": "In our tests HSE06 closed several narrow gaps, of up to 0.3 eV, and an optical one of 0.75 eV. A zero can also be false where the real crystal has a lower symmetry."}, "values": {"band_gap_eV": 0.0}, "structure": {"cell": {"a": 16.543, "b": 4.318, "c": 13.068, "beta": 124.08}, "sites": [["Ba", "4i", 0.1036, 0, 0.4729], ["Ba", "4i", 0.239, 0, 0.851], ["Al", "4i", 0.0891, 0, 0.1601], ["Al", "4i", 0.4611, 0, 0.1874], ["As", "4i", 0.0902, 0, 0.9497], ["As", "4i", 0.3579, 0, 0.7119], ["As", "4i", 0.4192, 0, 0.3368]], "relaxed_in": "r²SCAN+rVV10", "starting_structure": "a guess, made by putting other elements into a known structure and scaling its cell"}, "ground_state": {"method": "r²SCAN+rVV10", "program": "dft", "energy_above_hull_meV_per_atom": 120, "band_gap_eV": 0.0, "magnetic_order": "none"}, "run_times": {"this_property": ["HSE06 single point with band energies (14 atoms, 48 k-points, bands at 9 k-points): 41 s on 32 vCPUs (Intel Xeon)."]}}